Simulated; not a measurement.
{"formula": "Mg3Ni7As4", "space_group": "C2/m", "property": "relaxed structure and formation energy", "method": {"name": "r²SCAN", "program": "dft", "known_error": "On compounds other than oxides and halides in our tests, it missed measured formation enthalpies by 0.06 eV per atom and volumes by 1.6% on average. Its competing phases and elements may have used any of our builds. Put on one zero, their energies agreed within 0.13 meV per atom in nine of ten, but about one magnetic run in fifty ended in another state."}, "notes": ["A learned potential took the relaxation's first steps, and DFT finished it. No distortion of lower symmetry was looked for, except any that an order of spins or orbitals brings, so the crystal may be unstable against one.", "The hull is built from a list of measured and predicted phases of these elements, in the same method. Most of those were relaxed by a learned potential and then loosely by DFT, which in a few left the potential's cell as it was.", "In our tests the cohesive energies of 22 transition metals missed by 0.4 eV per atom on average, and a compound carries its elements' errors in proportion.", "The states at the Fermi level are averaged over about 0.1 eV.", "A label such as Mg1 counts that element's sites, in the structure's order.", "The formation energy is relative to hcp Mg, ferromagnetic fcc Ni and black As (not its usual form).", "Our list of phases has no other structure of this formula, so none was compared."], "values": {"formation_energy_eV_per_atom": -0.374, "energy_above_hull_meV_per_atom": 19, "cohesive_energy_eV_per_atom": 3.89, "band_gap_eV": 0.0, "states_at_fermi_level_per_eV_per_atom": 0.54, "unenhanced_sommerfeld_coefficient_mJ_per_K2_per_mol_of_atoms": 1.27, "density_g_per_cm3": 6.77, "volume_Å3_per_atom": 13.72, "magnetic_order": "none", "dimensions_of_bonding": 3, "is_polar": false, "nearest_neighbours_Å": {"Ni–As": 2.31, "Mg–Ni": 2.63, "Mg–As": 2.75}, "neighbours": {"Mg1": "6 As (2 at 2.75 and 4 at 2.89 Å) [MgAs₆ octahedron, angles 81 to 99°]", "Mg2": "10 Ni at 2.63 to 3.08 Å and 4 As (2 at 2.77 and 2 at 2.78 Å) [1 more As at 3.40 Å]", "Ni1": "2 As at 2.31 Å (180° apart), 4 Mg at 2.68 Å and 6 Ni (4 at 2.72 and 2 at 2.81 Å)", "Ni2": "3 As (2 at 2.35 and 1 at 2.39 Å), 5 Ni (2 at 2.62, 2 at 2.68 and 1 at 2.81 Å) and 3 Mg (2 at 2.74 and 1 at 2.79 Å)", "Ni3": "4 As (1 at 2.33, 1 at 2.36 and 2 at 2.37 Å), 3 Ni (1 at 2.60 and 2 at 2.65 Å) and 3 Mg (1 at 3.02 and 2 at 3.08 Å) [NiAs₄ tetrahedron, angles 101 to 114°]", "Ni4": "3 As (1 at 2.33 and 2 at 2.36 Å), 5 Ni (1 at 2.60, 2 at 2.62 and 2 at 2.72 Å) and 2 Mg at 2.63 and 2.85 Å", "As1": "6 Ni (1 at 2.31, 3 at 2.36 and 2 at 2.37 Å) and 3 Mg (1 at 2.75 and 2 at 2.77 Å)", "As2": "5 Ni (2 at 2.33, 2 at 2.35 and 1 at 2.39 Å) and 4 Mg (2 at 2.78 and 2 at 2.89 Å)"}, "shortest_distances_of_other_pairs_Å": {"Mg–Mg": 3.76}, "lowest_mixture_of_other_formulas": [{"formula": "Ni12As5", "space_group": "I4/m", "share_of_atoms": 0.486, "formation_energy_eV_per_atom": -0.224, "structure_is_by_analogy": true}, {"formula": "Mg3As2", "space_group": "Ia-3", "share_of_atoms": 0.357, "formation_energy_eV_per_atom": -0.794, "structure_is_from": "the Materials Project"}, {"formula": "Ni", "share_of_atoms": 0.157}], "energy_above_that_mixture_meV_per_atom": 19}, "structure": {"cell": {"a": 14.17, "b": 3.76, "c": 8.722, "beta": 124.22}, "sites": [["Mg", "2a", 0, 0, 0], ["Mg", "4i", 0.3367, 0, 0.3514], ["Ni", "2c", 0, 0, 0.5], ["Ni", "4i", 0.1683, 0, 0.4239], ["Ni", "4i", 0.3091, 0, 0.9818], ["Ni", "4i", 0.487, 0, 0.7129], ["As", "4i", 0.1085, 0, 0.8201], ["As", "4i", 0.3317, 0, 0.7371]], "relaxed_in": "r²SCAN", "before_relaxation": {"source": "a calculated one from the Alexandria database", "space_group": "C2/m", "cell": {"a": 14.288, "b": 3.819, "c": 8.749, "beta": 123.8}, "sites": [["Mg", "2a", 0, 0, 0], ["Mg", "4i", 0.3382, 0, 0.3547], ["Ni", "2c", 0, 0, 0.5], ["Ni", "4i", 0.1681, 0, 0.4226], ["Ni", "4i", 0.3089, 0, 0.9845], ["Ni", "4i", 0.4878, 0, 0.7165], ["As", "4i", 0.1085, 0, 0.8204], ["As", "4i", 0.3309, 0, 0.7372]]}}, "notes_on_the_results": {"notes": ["Through its 6 As, Mg1 shares edges with 4 Mg and 10 Ni, and corners with 8 Mg (Mg–As–Mg 136 to 149°) and 12 Ni. Through its 4 As, Mg2 shares edges with 3 Mg and 5 Ni, and corners with 4 Mg (Mg–As–Mg 136 to 149°) and 12 Ni. Through its 2 to 4 As, each Ni shares edges with 0 to 5 Mg and 0 to 3 Ni, and corners with 3 to 8 Mg and 8 to 13 Ni (Ni–As–Ni 68 to 151°).", "The relaxed crystal is itself among the listed phases, one from Alexandria.", "No lower state came from starting with parallel or opposed spins. The first, coarse run had moments, which died in the relaxation."]}, "run_times": {"relaxation_and_ground_state": ["The learned potential PET-OMat, first guess at the structure, which DFT may not use (14 atoms): 8 s on 4 vCPUs (AMD EPYC).", "r²SCAN single point, 11 runs: from 17 s (14 atoms, 48 k-points, spin-polarised) to 4.1 min (14 atoms, 160 k-points, spin-polarised, light settings) on 4 vCPUs, summing to 14 min.", "r²SCAN relaxation, 2 runs (14 atoms, 225 k-points, spin-polarised, 5 steps): 70 s to 3.4 min each on 4 vCPUs.", "r²SCAN single point with band energies (14 atoms, 288 k-points, bands at 315 k-points): 58 s on 4 vCPUs (AMD EPYC 9R45).", "Together these used 77 vCPU-minutes."]}}